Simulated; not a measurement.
{"formula": "CsRb2BO3", "space_group": "Pmmn", "property": "orbital make-up of the electronic states", "method": {"name": "r²SCAN, with Löwdin's projections of the states", "program": "our DFT code", "known_error": "In our tests on 61 crystals, our DFT code and VASP agreed within 0.05 eV on a centre and 1 point on a share nine times in ten, but another choice of orbitals often changes a share by 10 to 60% of itself, and typically moves a centre by 0.1 eV, or by 0.3 for an early metal's d and 0.7 for a metal's p."}, "notes": ["Our DFT code projects the states on free atoms' orbitals, made orthogonal by Löwdin's method, and our own script averages over energy, so counts and shares are approximate.", "A shell's centre is the mean energy of the middle 80% of its filled states, over all its element's atoms, and its marks are the means around their 10% and 90% points. Its count includes its share of the bonds, so a formally empty shell has one too.", "What a shell has below the lowest energy that is counted, as in the 2s bands of N, O and F, is left out, so its count can be short.", "Energies are from the valence-band top, and states are counted down to −12 eV, or −17 for Cs 5p and Rb 4p. A shell may have gaps between its marks, so its centre is a mean and needn't be a level. Weight in a distant band can pull a mark far out, and the centre too.", "The shares of the highest filled and the lowest empty state are means over any states that are degenerate with them. Those within 0.3 eV can differ, since a flatter band nearby can outweigh that state.", "The empty d shell of Cs isn't projected on, so the other atoms' shares take in part of that weight.", "These states are calculated without spin–orbit coupling, which would split Cs 5p and Rb 4p.", "The remaining notes are on the crystal's structure and ground state.", "The gap in r²SCAN is typically 20 to 30% too narrow, by our tests."], "caution": "Some of these results are doubtful; see the notes after them.", "values": {"filled_shells": {"Cs 5p": {"electrons_per_atom": 5.9, "centre_eV": -8.42, "lower_mark_eV": -8.7, "upper_mark_eV": -8.2}, "Rb 4p": {"electrons_per_atom": 5.9, "centre_eV": -10.66, "lower_mark_eV": -11.1, "upper_mark_eV": -10.0}, "B 2p": {"electrons_per_atom": 1.1, "centre_eV": -3.6, "lower_mark_eV": -4.7, "upper_mark_eV": -3.3}, "O 2p": {"electrons_per_atom": 5.2, "centre_eV": -2.04, "lower_mark_eV": -4.5, "upper_mark_eV": -0.4}}, "shares_within_0.3_eV_of_the_valence_band_top_percent": {"O 2p": 96, "the rest": 4}, "shares_within_0.3_eV_of_the_conduction_band_bottom_percent": {"O 2p": 2, "the rest": 98}, "shares_of_the_highest_filled_state_percent": {"O 2p": 98, "the rest": 2}, "shares_of_the_lowest_empty_state_percent": {"the rest": 100}}, "structure": {"origin_choice": 2, "cell": {"a": 6.247, "b": 7.112, "c": 6.432}, "sites": [["Cs", "2a", 0.25, 0.25, 0.0786], ["Rb", "4e", 0.25, 0.5186, 0.6233], ["B", "2b", 0.25, 0.75, 0.1825], ["O", "2b", 0.25, 0.75, 0.9668], ["O", "4f", 0.5575, 0.25, 0.7064]], "relaxed_in": "r²SCAN", "starting_structure": "a calculated one, made by putting other elements into a structure from the Materials Project or the Crystallography Open Database and relaxing it with the learned potential PET-OMat"}, "ground_state": {"method": "r²SCAN", "program": "our DFT code", "energy_above_hull_meV_per_atom": 18, "magnetic_order": "none"}, "notes_on_the_results": {"notes": ["The highest energy at which Cs 5p holds most of the states is −8.15 eV, and the next band begins 2.90 eV above that. The highest energy at which Rb 4p holds most of the states is −9.95 eV, and the next band begins 1.25 eV above that.", "The rest of the states lies in shells that aren't named, such as most elements' outer s, or in no orbital, as between the atoms. At the conduction-band bottom it is so large that the named shells are a poor description. Most metals' empty p shells aren't projected on, so their neighbours' counts and shares take in part of that weight."]}, "run_times": {"this_property": ["Our DFT code, r²SCAN single point with density of states (14 atoms, 4×4×4 k-mesh, 648-point k-mesh for the density of states): 20 s on 16 vCPUs (Intel Xeon)."]}}